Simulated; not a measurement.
{"formula": "U2Nb3Ge4", "space_group": "Pnma", "property": "relaxed structure and formation energy", "method": {"name": "r²SCAN", "program": "dft", "known_error": "On compounds of Pa to Cm in our tests, with or without rVV10, it missed over 50 measured formation enthalpies by 0.07 to 0.08 eV per atom and 147 volumes by 2.2% on average. Its competing phases and elements may have used any of our builds. Put on one zero, their energies agreed within 0.13 meV per atom in nine of ten, but about one magnetic run in fifty ended in another state."}, "notes": ["A learned potential took the relaxation's first steps, and DFT finished it. No distortion of lower symmetry was looked for, except any that an order of spins or orbitals brings, so the crystal may be unstable against one.", "The values with spin–orbit coupling rest on a further run, with no atom moved and the spins started along c. All the others leave it out. With Pa to Cm we haven't tested the coupling's effect on the formation energy against measurement, and it can differ much between functionals and between programs.", "The hull is built from a list of measured and predicted phases of these elements, in the same method. Most of those were relaxed by a learned potential and then loosely by DFT, which in a few left the potential's cell as it was.", "In our tests the cohesive energies of 22 transition metals missed by 0.4 eV per atom on average, and a compound carries its elements' errors in proportion.", "In our tests the cohesive energies of Th to Cm missed by up to 1 eV per atom.", "The states at the Fermi level are averaged over about 0.1 eV.", "A label such as Nb1 counts that element's sites, in the structure's order.", "Our list of phases has no other structure of this formula, so none was compared.", "A partly filled 5f shell has several states in r²SCAN, and a calculation can end in one that is up to 0.1 eV per atom above the lowest, with another gap and another ranking of the magnetic orders. In our tests, r²SCAN's volumes for metals with moments on uranium ran from 4% too small to 7% too large.", "The moments on uranium are the spins alone, without the orbital moment, which opposes the spin and is usually as large or larger. The real moments on uranium, and their order, may be quite different, and in many such metals they vanish.", "Uranium has no stable isotope, so this crystal is radioactive.", "DFT can miss strong correlation in the 5f bands of uranium, so the real states at the Fermi level may be quite different.", "r²SCAN can give a metal moments that are too large, or that the real one lacks, and can choose the wrong order."], "structure": {"cell": {"a": 7.032, "b": 13.566, "c": 7.222}, "sites": [["U", "8d", 0.0045, 0.0926, 0.1678], ["Nb", "4c", 0.1668, 0.25, 0.5064], ["Nb", "8d", 0.1615, 0.6253, 0.3282], ["Ge", "4c", 0.0411, 0.25, 0.8712], ["Ge", "4c", 0.3051, 0.25, 0.134], ["Ge", "8d", 0.1688, 0.0441, 0.5398]], "relaxed_in": "r²SCAN", "before_relaxation": {"source": "a calculated one from the Materials Project", "space_group": "Pnma", "cell": {"a": 7.022, "b": 13.604, "c": 7.234}, "sites": [["U", "8d", 0.0042, 0.0923, 0.1684], ["Nb", "4c", 0.1672, 0.25, 0.5061], ["Nb", "8d", 0.1614, 0.6248, 0.3278], ["Ge", "4c", 0.0408, 0.25, 0.8725], ["Ge", "4c", 0.306, 0.25, 0.1334], ["Ge", "8d", 0.1697, 0.0438, 0.5397]]}}, "values": {"formation_energy_eV_per_atom": -0.579, "energy_above_hull_meV_per_atom": 0, "cohesive_energy_eV_per_atom": 5.66, "band_gap_eV": 0.0, "states_at_fermi_level_per_eV_per_atom": 0.62, "unenhanced_sommerfeld_coefficient_mJ_per_K2_per_mol_of_atoms": 1.46, "density_g_per_cm3": 10.08, "volume_Å3_per_atom": 19.14, "magnetic_order": "antiferromagnetic", "kind_of_order_is_decided_in_this_method": true, "net_moment_μB_per_formula_unit": 0.0, "formation_energy_with_spin_orbit_eV_per_atom": -0.591, "band_gap_with_spin_orbit_eV": 0.0, "states_at_fermi_level_with_spin_orbit_per_eV_per_atom": 0.67, "dimensions_of_bonding": 3, "is_polar": false, "nearest_neighbours_Å": {"Nb–Ge": 2.64, "Ge–Ge": 2.66, "U–Ge": 2.87}, "neighbours": {"U": "7 Ge at 2.87 to 3.09 Å, 4 Nb at 3.36 to 3.44 Å and 3 U (1 at 3.49 and 2 at 3.71 Å)", "Nb1": "6 Ge at 2.74 to 2.86 Å, 4 Nb (2 at 3.10 and 2 at 3.12 Å) and 4 U (2 at 3.43 and 2 at 3.44 Å)", "Nb2": "6 Ge at 2.64 to 2.79 Å, 3 Nb (1 at 3.10, 1 at 3.12 and 1 at 3.38 Å) and 2 U at 3.36 and 3.42 Å", "Ge1": "6 Nb (2 at 2.64, 2 at 2.71 and 2 at 2.78 Å), 1 Ge at 2.66 Å and 2 U at 3.04 Å", "Ge2": "1 Ge at 2.66 Å, 4 Nb (1 at 2.74, 2 at 2.79 and 1 at 2.86 Å) and 4 U (2 at 2.93 and 2 at 3.01 Å)", "Ge3": "4 Nb at 2.64 to 2.80 Å, 1 Ge at 2.72 Å and 4 U at 2.87 to 3.09 Å"}, "lowest_mixture_of_other_formulas": [{"formula": "Nb5Ge3", "space_group": "I4/mcm", "share_of_atoms": 0.46, "formation_energy_eV_per_atom": -0.555, "structure_is_from": "Alexandria"}, {"formula": "U3NbGe5", "space_group": "P6_3/mcm", "share_of_atoms": 0.414, "formation_energy_eV_per_atom": -0.503, "structure_is_by_analogy": true}, {"formula": "U2Ge", "space_group": "C2/m", "share_of_atoms": 0.126, "formation_energy_eV_per_atom": -0.31, "structure_is_from": "Alexandria"}], "energy_above_that_mixture_meV_per_atom": -76}, "notes_on_the_results": {"notes": ["The formation energy is relative to α-U, bcc Nb and diamond Ge.", "The relaxed crystal is itself among the listed phases, one from the Materials Project, and the Materials Project or the COD lists a sample in its space group."]}, "run_times": {"relaxation_and_ground_state": ["The learned potential PET-OMat, first guess at the structure, which DFT may not use (36 atoms): 11 s on 4 vCPUs (AMD EPYC).", "r²SCAN single point, 37 runs: from 26 s (36 atoms, 18 k-points, spin-polarised) to 8.9 min (36 atoms, 64 k-points, spin-polarised, light settings) on 16 vCPUs, summing to 93 min.", "r²SCAN relaxation, 2 runs (36 atoms, 64 k-points, spin-polarised): 17 min (9 steps) and 21 min (5 steps) on 16 vCPUs (AMD EPYC).", "r²SCAN single point (36 atoms, 64 k-points, spin-polarised, light settings): 10 min on 16 vCPUs (Intel Xeon).", "r²SCAN single point with band energies (36 atoms, 144 k-points, bands at 124 k-points, spin-polarised): 2.9 min on 16 vCPUs (AMD EPYC).", "r²SCAN single point with density of states (36 atoms, 32 k-points, 256-point k-mesh for the density of states, spin-polarised): 90 s on 16 vCPUs (AMD EPYC).", "r²SCAN+SOC single point with density of states (36 atoms, 32 k-points, 256-point k-mesh for the density of states): 11 min on 16 vCPUs (Intel Xeon).", "Together these used 42 vCPU-hours."]}}